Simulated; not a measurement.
{"formula": "LaTe3", "space_group": "Cmcm", "property": "sound speeds, the Debye temperature, and rough estimates of the thermal conductivity", "method": {"name": "Christoffel's equation for sound, starting from the crystal as relaxed in SCAN", "program": "VASP 6.6.1", "run_in": "SCAN", "by_quantity": ["Debye temperature, longitudinal speed of sound, transverse speed of sound: SCAN, from the elastic constants"], "in_general": "The elastic constants, from strained cells in the ground state's own method, give the speeds and the Debye temperature. Cahill's model gives the conductivity of a glass, and Slack's formula a rough one for the crystal, with no scattering calculated and the anharmonicity guessed from Poisson's ratio. In our test on 51 measured crystals, with r²SCAN's elastic constants, Slack's was typically off by a factor of 2.6, either way. The ground state's own program gives the stresses. Our own scripts fit the elastic constants to them, and apply the published formulas.", "caveats": ["SCAN has no long-range dispersion forces, so any speed that rests on contacts between neutral layers, chains or molecules is unsure."]}, "notes": ["SCAN has no long-range dispersion forces, so any speed that rests on contacts between neutral layers, chains or molecules is unsure."], "caution": "Some of these results are doubtful; see the notes after them.", "values": {"longitudinal_sound_speed_of_a_polycrystal_in_km/s": 3.02, "shear_sound_speed_of_a_polycrystal_in_km/s": 1.71, "Debye_mean_of_the_sound_speeds_in_km/s": 1.74, "highest_sound_speed_in_any_direction_in_km/s": 4.36, "lowest_sound_speed_in_any_direction_in_km/s": 1.17, "acoustic_impedance_of_a_polycrystal_in_MRayl": 19.9, "Debye_temperature_from_the_elastic_constants_in_K": 162, "least_lattice_thermal_conductivity_at_300_K_by_Cahill's_model_in_W/(m_K)": 0.34, "lattice_thermal_conductivity_at_300_K_by_Slack's_formula_in_W/(m_K)": null}, "structure": {"cell": {"a": 4.396, "b": 27.224, "c": 4.396}, "sites": [["La", "4c", 0, 0.1699, 0.25], ["Te", "4c", 0, 0.2947, 0.25], ["Te", "4c", 0, 0.5727, 0.25], ["Te", "4c", 0, 0.9274, 0.25]], "relaxed_in": "SCAN", "starting_structure": "a calculated one from the Materials Project"}, "notes_on_the_results": {"notes": ["Sound, from the elastic constants by VASP's SCAN: in a polycrystal 3.02 km/s lengthwise and 1.71 in shear, from a bulk modulus of 34.1 GPa, a shear modulus of 19.3 GPa and a density of 6.59 g/cm³. Its acoustic impedance is 19.9 MRayl.", "The three waves' speeds in km/s are 3.83, 2.73 and 1.17 along a; 2.26, 1.19 and 1.17 along b; 3.83, 2.73 and 1.19 along c. Over all directions they range from 1.17 to 4.36.", "Debye temperature: 162 K, from a mean speed of 1.74 km/s, which is over the single crystal's directions and weights the slowest waves most.", "Cahill's model gives 0.34 W/(m K) at 300 K for the conductivity that its lattice would have as a glass, which is roughly the least that it could have.", "In SCAN it is a metal, whose electrons carry and scatter heat, so Slack's estimate is left out.", "A strain moves atoms by up to 0.11 Å, so a constant may depend on the strain's size."]}, "run_times": {"this_calculation": ["The learned potential PET-OMat, finite-difference Hessian to precondition DFT's relaxation, 7 runs (8 atoms): 7 to 15 s each on 4 vCPUs (AMD EPYC), summing to 95 s.", "VASP, SCAN relaxation in a fixed cell for the elastic constants, 7 runs (8 atoms, 16×16×16 k-mesh): from 42 min (3 steps) to 3.3 h (5 steps) on 32 vCPUs, summing to 16 h.", "VASP, SCAN single point for the elastic constants (8 atoms, 16×16×16 k-mesh): 40 min on 16 vCPUs (AMD EPYC).", "Together these used 535 vCPU-hours."]}}